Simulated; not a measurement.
{"formula": "ZrTiS4", "space_group": "C2/m", "property": "point defect", "of": {"defect": "S vacancy", "site": ["S", "4i", 0.121, 0, 0.7741]}, "method": {"name": "DD-RSH-CAM supercell at one k-point, with the atoms held where r²SCAN+rVV10 left them after a search in PBEsol, and corrected for its size", "program": "Our DFT code for the hybrid's energies, with VASP 6.6.1 for the search and the defect's orbitals, our DFT code for the band gap and the permittivities, and pydefect 0.10.1 for the correction", "known_error": "Seven anion vacancies' levels were 0.2 eV from measured ones on average. Those checks against measurement, and any on this hybrid's levels in the notes, took its energies from VASP, and weren't repeated with our DFT code's, which are used here."}, "caution": "Some of these results are doubtful; see the notes after them.", "structure": {"cell": {"a": 13.111, "b": 3.549, "c": 6.15, "beta": 117.79}, "sites": [["Zr", "2a", 0, 0, 0], ["Ti", "2d", 0, 0.5, 0.5], ["S", "4i", 0.121, 0, 0.7741], ["S", "4i", 0.3758, 0, 0.6961]], "relaxed_in": "r²SCAN+rVV10", "starting_structure": "a calculated one from the Alexandria database"}, "values": {"host_band_gap_eV": 1.21, "stable_charges": [2, 1, 0], "further_charges_may_be_stable": true, "transition_levels": [{"charges": "+2/+1", "above_valence_band_eV": 0.85, "below_conduction_band_eV": 0.36}, {"charges": "+1/0", "above_valence_band_eV": null, "below_conduction_band_eV": null}]}, "ground_state": {"method": "r²SCAN+rVV10", "program": "our DFT code", "energy_above_hull_meV_per_atom": 24, "magnetic_order": "none"}, "notes_on_the_results": {"notes": ["Charges from +2 to 0 were calculated, in a supercell of 54 atoms whose images lie 10.6 Å apart. There, at one mean-value k-point, away from Γ, VASP relaxed six defect structures with PBEsol, and then, with r²SCAN+rVV10, the best at each charge that the defect held. A relaxation stops, often at its first step in the second functional, once it is predicted to gain under 4 meV more in the first or 8 meV in the second, and that gain is counted. One that runs out of steps may have up to 50 meV left. The size correction (after Kumagai and Oba) uses a static permittivity of 7 to over 200 by axis. Of two sites it is on the one that is lowest at a charge of +2, by 0.55 eV in PBEsol. Its other charges were started only there, and on another site its levels may differ.", "VASP then ran DD-RSH-CAM on two of the defect's structures and on the perfect cell, with the atoms held. Those are the states that were stable in r²SCAN or might become so, and the hybrid hasn't tested any other charge. The valence-band top is the perfect cell's highest level, moved by r²SCAN's step from its k-point to the true top, and the gap of 1.2 eV is DD-RSH-CAM's by our DFT code. DD-RSH-CAM's share of exact exchange falls from 100% at short range to 9% at long range, which is the inverse of the crystal's electronic permittivity, and is half way between at 0.4 Å. Where a band edge is made of d levels whose shell isn't full, DD-RSH-CAM's gap can be far too wide: by 1 to 3 eV in the monoxides from MnO to NiO (Liu et al., 2020, J. Phys.: Condens. Matter 32, 015502). In our tests it is 0.7 eV too wide in TiO₂, whose shell is empty, and in LiCoO₂, whose cobalt has no moment, it is 6.5 eV where HSE06 gives 4.2. Our DFT code then ran each of VASP's DD-RSH-CAM supercells again, with its own PAW files, starting from VASP's spins, and sought no other spin. The hybrid's energies and forces, the potentials for its size corrections and the perfect cell's levels are all our DFT code's. VASP's runs give only the shapes and heights of the defect's orbitals, which decide whether a state counts, and the atoms' shares of the spin.", "As the Fermi level rises through the gap, the defect's charge goes from +2 to +1, then 0. (+2/+1) lies 0.85 eV above the valence-band top and 0.36 eV below the conduction-band bottom. (+1/0) isn't settled: at a charge of 0, a further electron may well be held like the one before it, but this method can't show by how much. It isn't known whether the defect can turn negative.", "Counting from the valence-band top, the study from r²SCAN+rVV10's energies, in HSE06's gap of 1.1 eV, has (+2/+1) at 0.93 eV; (+1/0) not settled. That puts (+2/+1) 0.19 eV below HSE06's conduction-band bottom. That study's energy at a charge of +1 isn't plain r²SCAN's, whose self-interaction tends to spread a carrier. The trapped electron's energy is taken from its orbital, as calculated in the same structure without that carrier.", "At a charge of +2, its 2 nearest Ti (at first 2.45 Å away) move about 0.35 Å outwards, and its nearest Zr (at first 2.55 Å away) moves about 0.35 Å outwards. At a charge of +1, with one unpaired electron and 64% of the atoms' spin on one Ti, its 2 nearest Ti (at first 2.45 Å away) move about 0.4 Å outwards, and its nearest Zr (at first 2.55 Å away) moves about 0.35 Å outwards.", "The remaining notes are on the crystal's structure and ground state.", "At its size, the gap in r²SCAN+rVV10 is typically 20 to 40% too narrow, by our tests, and can be under half the real one."]}, "run_times": {"this_property": ["Our DFT code, r²SCAN DFPT permittivity and Born charges with their ground state (6 atoms, 288 k-points, 1,296-point k-mesh for the density and further k-points of its own for the field's response): 52 s on 16 vCPUs (AMD EPYC).", "Our DFT code, RPA@r²SCAN dielectric matrix at one q-point with its ground state (6 atoms, 6 k-points, 1,136 empty bands, 150 eV screening cutoff): 21 s on 16 vCPUs (Intel Xeon).", "Our DFT code, DD-RSH-CAM single point (6 atoms, 135 k-points): 42 s on 16 vCPUs (Intel Xeon).", "Our DFT code, DD-RSH-CAM's screened stand-in single point with band energies (6 atoms, 135 k-points, bands at 5 k-points): 67 s on 16 vCPUs (Intel Xeon).", "Our DFT code, r²SCAN single point, 2 runs (6 atoms): 5 s (64 k-points) and 10 s (288 k-points) on 4 vCPUs (AMD EPYC).", "Our DFT code, r²SCAN single point with band energies (6 atoms, 200 k-points, bands at 285 k-points): 7 s on 16 vCPUs (AMD EPYC).", "Our DFT code, r²SCAN single point with band energies, 2 runs (6 atoms): 10 s (200 k-points, bands at 61 k-points) and 10 s (135 k-points, bands at 4 k-points) on 4 vCPUs.", "Our DFT code, HSE06 single point with band energies (6 atoms, 135 k-points, bands at 5 k-points): 54 s on 16 vCPUs (AMD EPYC).", "Our DFT code, r²SCAN DFPT Γ-point phonons, permittivity and Born charges with their ground state (6 atoms, 288 k-points, 1,296-point k-mesh for the density and further k-points of its own for the field's response): 71 s on 16 vCPUs (AMD EPYC).", "Our DFT code, r²SCAN DFPT Γ-point phonons with their ground state (6 atoms, 1,296 k-points): 51 s on 16 vCPUs (Intel Xeon).", "pydefect, finite-size charge corrections, 12 runs: 2 to 6 s each on 4 vCPUs, summing to 35 s.", "Our DFT code, DD-RSH-CAM single point of a supercell, 3 runs (1 k-point): from 1.9 min (53 atoms) to 9.0 min (53 atoms, spin-polarised) on 4 vCPUs (Intel Xeon), summing to 13 min.", "Its runs, timed or not, include those on the perfect crystal, and the semilocal search for the defect's structures."]}}